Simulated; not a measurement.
{"material": "amorphous SiO₂/largely crystalline HfO₂ with an oxide layer of 50% Ca and 50% Na", "family": "dipole layers between amorphous silica and largely crystalline hafnia", "design": {"dopant": "Na", "codopant": "Ca", "share": 50}, "added_cations_1e14_per_cm2": {"Ca": 3.63, "Na": 3.63}, "method": "Learned potentials made this structure. NEP89 quenched the two films, and PET-MAD relaxed them, and then, with every mass set to 25 u, melted the middle of the stack at 5000 K, held it at 3200 K for 4.5 ps, cooled it to 1400 K in 9 ps and then to 100 K, and relaxed it. r²SCAN at 500 eV (PAW, Γ point, dipole correction) then relaxed it for up to 12 steps, towards 0.12 eV/Å. Atoms tagged 0 stayed where the potentials put them, and those tagged 2 moved as one body. The undoped stacks' and crystalline oxides' values were calculated beforehand in the DFT code, with the same PAW files. A threshold shift is the vacuum step of a blank, which is the same stack with a layer of HfO₂, less this stack's.", "check_against_measurements": "This method missed its check: for six elements, differences between mean shifts were 0.32 V off, where 0.25 was allowed and predicting no change gives 0.44. That supports a large change's direction, and not its size. The other quantities are unchecked. No measured shift was compared for Ca. No measured shift was compared for Na.", "limits": "There is no silicon channel, gate metal or fixed charge, and the layer was put at the interface by hand. The potentials have no explicit long-range electrostatics. PET-MAD's energies favour large dipoles more than r²SCAN's do, so it probably exaggerates differences between layers. The slab's free faces can set its gap. The melt's height is fixed by an assumed volume for each oxide, which the added thickness mostly repeats.", "note": "This is one small glass. Its step scatters from glass to glass by 0.6 to 1.2 V, depending on the layer, so only the mean of many is a prediction. A state's shares are as the DFT code divides it among the atoms, and another division would give other shares.", "zero_of_the_shifts": "The blank only adds HfO₂ to HfO₂, which should shift nothing, yet its vacuum step lies 0.26 ± 0.05 V from that of the stack with no layer, for an unknown cause. So the zero of these shifts is unsure by about that much, and those from the blank were mostly more negative than the measured ones.", "threshold_shift_of_all_cells_V": {"mean": -1.185, "standard_error": 0.087, "cells": 128, "mean_from_the_stack_with_no_layer": -0.92}, "r2SCAN": {"vacuum_step_hafnia_less_silica_eV": -1.0, "slab_gap_eV": 4.163, "highest_filled_state_shares": {"Si": 0.05, "O": 0.94, "Hf": 0.0, "Na": 0.0, "Ca": 0.01}, "lowest_empty_state_shares": {"Si": 0.01, "O": 0.41, "Hf": 0.57, "Na": 0.0, "Ca": 0.0}, "threshold_shift_V": -1.305, "largest_force_left_eV_per_angstrom": 0.08, "dopants": {"Ca": {"effective_coordination_number": 4.39, "oxygen_bond_angstrom": 2.379, "share_of_its_oxygens_on_Si": 0.88, "share_of_its_oxygens_on_Hf": 0.24}, "Na": {"effective_coordination_number": 3.77, "oxygen_bond_angstrom": 2.311, "share_of_its_oxygens_on_Si": 0.8, "share_of_its_oxygens_on_Hf": 0.27}}, "Si_O_Si_bridges": 40, "oxygens_on_one_Si": 16, "O_O_bonds": 0}, "structure_from_the_learned_potentials": {"cell_angstrom": [10.5, 10.5, 28.0], "elements": "Si O Si Si Si O O Si O O Si O O O O O Si O Si O O O O Si O Si Si O O O O Si O O O Si Si Si O O O Si Si Si Si O Si O O O O O O Si O O Si O O O O O O O O O Si O O Si O O Hf Hf O O O O Hf O Hf O O O O O O O Hf O O O O Hf Hf O O O Hf Hf O O Hf Hf O O O Hf O O O O O O O Hf Hf O Hf O O O O O O O O Hf O Hf O Hf Hf O O Hf O Hf O Hf O Hf Hf O O O Na Na Ca O O O Na Na O Ca Ca Ca", "tags": "00010100000110000111010101100011010000111011011010101100001101001110101121222121112211121121222212212221221122112221221111221112121121122122111111111111111111", "positions_angstrom": [[4.517, 4.554, 6.012], [3.075, 4.313, 6.705], [4.161, 9.939, 6.029], [8.151, 7.48, 11.733], [8.043, 7.101, 6.095], [4.422, 0.34, 9.948], [4.951, 3.144, 5.356], [3.866, 0.668, 8.51], [1.1, 3.578, 8.372], [8.564, 9.489, 8.461], [5.426, 1.963, 6.372], [7.287, 10.234, 10.649], [7.756, 3.522, 11.906], [9.339, 2.092, 8.1], [1.422, 2.11, 6.265], [8.844, 5.83, 5.498], [1.598, 0.598, 6.845], [5.686, 9.573, 13.62], [3.567, 2.897, 14.022], [9.12, 8.269, 10.697], [9.036, 8.365, 6.157], [3.001, 9.78, 13.175], [6.899, 2.22, 6.938], [1.192, 7.37, 15.395], [2.257, 0.732, 8.324], [6.692, 8.274, 14.065], [8.694, 9.725, 10.089], [7.51, 6.721, 7.592], [4.508, 1.939, 7.726], [8.569, 0.456, 6.203], [1.665, 1.382, 11.232], [0.477, 0.522, 11.749], [5.689, 4.797, 7.119], [10.213, 1.43, 12.965], [2.621, 10.382, 5.81], [6.006, 6.187, 7.891], [9.541, 4.578, 6.214], [8.461, 1.982, 6.719], [6.138, 6.771, 13.967], [5.623, 6.061, 9.424], [9.785, 0.318, 10.637], [9.264, 9.726, 6.993], [0.335, 2.783, 13.676], [1.634, 8.996, 13.637], [1.624, 3.633, 6.819], [7.548, 3.967, 15.549], [8.524, 2.661, 15.485], [5.227, 0.574, 5.558], [7.231, 8.578, 15.555], [0.638, 4.596, 5.955], [10.378, 4.03, 12.718], [5.017, 7.252, 7.17], [10.117, 3.027, 15.132], [4.233, 10.134, 14.176], [9.304, 4.631, 7.847], [4.519, 5.859, 5.021], [5.155, 7.275, 5.544], [0.322, 10.137, 7.038], [8.754, 5.927, 11.824], [4.269, 1.301, 14.099], [6.736, 7.377, 5.16], [2.132, 7.44, 14.005], [4.384, 8.617, 5.123], [4.37, 9.854, 7.669], [8.142, 8.242, 13.202], [9.846, 3.832, 10.282], [9.114, 4.332, 11.691], [8.979, 3.137, 5.697], [0.668, 9.529, 12.452], [10.008, 3.449, 8.732], [3.858, 3.634, 15.416], [6.627, 7.447, 11.297], [3.701, 2.917, 21.459], [1.995, 6.456, 18.782], [8.944, 1.506, 20.973], [3.703, 1.544, 22.933], [1.954, 4.035, 21.157], [3.697, 2.634, 19.289], [0.202, 2.92, 21.454], [7.263, 2.656, 19.306], [5.523, 1.22, 18.898], [1.833, 7.593, 16.93], [5.45, 1.506, 20.973], [3.699, 6.804, 22.904], [5.422, 5.09, 17.252], [0.284, 7.909, 19.237], [7.243, 0.087, 19.126], [1.956, 9.291, 21.145], [5.409, 6.475, 18.837], [8.739, 2.405, 17.134], [7.202, 4.365, 22.977], [8.99, 4.965, 17.403], [3.698, 4.362, 22.979], [0.204, 8.174, 21.425], [5.45, 5.513, 22.543], [8.95, 4.032, 21.162], [1.942, 10.144, 17.466], [3.707, 9.6, 22.963], [8.954, 0.25, 22.551], [0.156, 9.194, 17.65], [5.449, 4.032, 21.167], [0.204, 4.365, 22.972], [7.204, 8.171, 21.429], [3.69, 3.788, 17.54], [0.201, 6.804, 22.897], [5.447, 6.76, 20.951], [3.567, 7.892, 19.199], [8.976, 6.441, 18.873], [5.459, 9.289, 21.148], [1.954, 6.764, 20.947], [1.928, 2.506, 17.357], [5.501, 2.569, 17.406], [7.199, 1.546, 22.934], [0.206, 9.602, 22.963], [0.203, 1.546, 22.924], [8.914, 1.191, 18.849], [3.706, 8.172, 21.427], [7.199, 6.805, 22.906], [7.099, 3.946, 17.65], [3.785, 0.131, 19.06], [9.011, 7.71, 17.326], [8.97, 10.252, 17.306], [8.946, 6.761, 20.948], [7.208, 9.601, 22.968], [3.834, 9.471, 15.547], [3.687, 5.331, 19.036], [0.163, 0.128, 19.131], [1.953, 5.513, 22.536], [5.399, 7.823, 17.385], [7.199, 2.918, 21.46], [0.102, 2.677, 19.223], [7.23, 9.066, 17.548], [8.951, 5.512, 22.538], [0.747, 9.001, 15.082], [7.231, 7.886, 19.264], [5.456, 0.25, 22.552], [1.957, 1.508, 20.971], [0.302, 3.916, 17.617], [8.954, 9.29, 21.146], [1.957, 0.25, 22.549], [1.98, 4.997, 17.254], [1.981, 1.181, 18.858], [3.847, 9.237, 17.548], [0.28, 5.352, 19.09], [7.896, 1.518, 14.602], [4.118, 3.572, 12.675], [3.743, 1.217, 11.733], [1.912, 3.569, 11.027], [5.625, 8.873, 9.839], [7.169, 5.392, 19.085], [0.106, 6.25, 15.325], [1.921, 2.681, 13.867], [5.946, 1.373, 15.61], [4.593, 5.888, 15.199], [5.588, 10.365, 17.3], [7.818, 1.245, 12.382], [8.437, 6.304, 15.402], [5.943, 5.303, 11.627]]}, "structure_after_r2SCAN": {"cell_angstrom": [10.5, 10.5, 28.0], "elements": "Si O Si Si Si O O Si O O Si O O O O O Si O Si O O O O Si O Si Si O O O O Si O O O Si Si Si O O O Si Si Si Si O Si O O O O O O Si O O Si O O O O O O O O O Si O O Si O O Hf Hf O O O O Hf O Hf O O O O O O O Hf O O O O Hf Hf O O O Hf Hf O O Hf Hf O O O Hf O O O O O O O Hf Hf O Hf O O O O O O O O Hf O Hf O Hf Hf O O Hf O Hf O Hf O Hf Hf O O O Na Na Ca O O O Na Na O Ca Ca Ca", "tags": "00010100000110000111010101100011010000111011011010101100001101001110101121222121112211121121222212212221221122112221221111221112121121122122111111111111111111", "positions_angstrom": [[4.517, 4.554, 6.012], [3.075, 4.313, 6.705], [4.161, 9.939, 6.029], [8.256, 7.54, 11.661], [8.043, 7.101, 6.095], [4.434, 0.354, 9.943], [4.951, 3.144, 5.356], [3.866, 0.668, 8.51], [1.1, 3.578, 8.372], [8.564, 9.489, 8.461], [5.426, 1.963, 6.372], [7.329, 10.28, 10.643], [7.811, 3.637, 11.935], [9.339, 2.092, 8.1], [1.422, 2.11, 6.265], [8.844, 5.83, 5.498], [1.598, 0.598, 6.845], [5.765, 9.715, 13.431], [3.664, 3.052, 13.89], [9.233, 8.361, 10.662], [9.036, 8.365, 6.157], [3.081, 9.971, 13.027], [6.899, 2.22, 6.938], [1.266, 7.544, 15.214], [2.257, 0.732, 8.324], [6.75, 8.422, 13.933], [8.732, 9.792, 10.066], [7.51, 6.721, 7.592], [4.508, 1.939, 7.726], [8.569, 0.456, 6.203], [1.675, 1.569, 11.072], [0.532, 0.665, 11.616], [5.689, 4.797, 7.119], [10.306, 1.524, 12.885], [2.621, 10.382, 5.81], [6.006, 6.187, 7.891], [9.541, 4.578, 6.214], [8.461, 1.982, 6.719], [6.168, 6.929, 13.846], [5.613, 6.055, 9.417], [9.793, 0.441, 10.56], [9.264, 9.726, 6.993], [0.444, 2.875, 13.58], [1.725, 9.164, 13.465], [1.624, 3.633, 6.819], [7.665, 4.147, 15.384], [8.619, 2.825, 15.353], [5.227, 0.574, 5.558], [7.288, 8.782, 15.402], [0.638, 4.596, 5.955], [10.486, 4.126, 12.637], [5.017, 7.252, 7.17], [10.229, 3.144, 15.032], [4.331, 10.302, 14.011], [9.304, 4.631, 7.847], [4.519, 5.859, 5.021], [5.155, 7.275, 5.544], [0.322, 10.137, 7.038], [8.9, 6.018, 11.786], [4.383, 1.47, 13.941], [6.736, 7.377, 5.16], [2.216, 7.611, 13.823], [4.384, 8.617, 5.123], [4.37, 9.854, 7.669], [8.217, 8.327, 13.111], [9.834, 3.844, 10.264], [9.176, 4.413, 11.67], [8.979, 3.137, 5.697], [0.777, 9.66, 12.256], [10.008, 3.449, 8.732], [3.964, 3.806, 15.266], [6.749, 7.472, 11.182], [3.803, 3.115, 21.288], [2.098, 6.652, 18.618], [9.047, 1.704, 20.803], [3.806, 1.742, 22.762], [2.056, 4.233, 20.986], [3.799, 2.829, 19.124], [0.305, 3.118, 21.284], [7.36, 2.856, 19.146], [5.623, 1.422, 18.734], [1.892, 7.779, 16.745], [5.552, 1.704, 20.802], [3.801, 7.002, 22.733], [5.525, 5.297, 17.088], [0.385, 8.102, 19.06], [7.342, 0.283, 18.962], [2.058, 9.489, 20.974], [5.513, 6.672, 18.671], [8.792, 2.592, 16.996], [7.304, 4.563, 22.807], [9.101, 5.16, 17.242], [3.8, 4.56, 22.808], [0.307, 8.372, 21.254], [5.552, 5.711, 22.372], [9.052, 4.23, 20.992], [2.048, 10.342, 17.291], [3.81, 9.798, 22.792], [9.057, 0.448, 22.38], [0.26, 9.396, 17.482], [5.552, 4.23, 20.996], [0.306, 4.563, 22.801], [7.307, 8.369, 21.258], [3.794, 3.985, 17.394], [0.303, 7.002, 22.726], [5.549, 6.958, 20.78], [3.658, 8.091, 19.021], [9.083, 6.642, 18.701], [5.561, 9.487, 20.977], [2.056, 6.962, 20.776], [2.032, 2.706, 17.202], [5.6, 2.778, 17.25], [7.301, 1.744, 22.764], [0.308, 9.8, 22.792], [0.306, 1.744, 22.753], [9.017, 1.38, 18.695], [3.808, 8.37, 21.256], [7.301, 7.003, 22.735], [7.199, 4.146, 17.497], [3.887, 0.33, 18.9], [9.112, 7.902, 17.143], [9.08, 10.454, 17.143], [9.048, 6.959, 20.777], [7.31, 9.799, 22.798], [3.943, 9.636, 15.382], [3.79, 5.525, 18.879], [0.269, 0.315, 18.967], [2.055, 5.711, 22.365], [5.504, 8.03, 17.235], [7.301, 3.116, 21.289], [0.198, 2.868, 19.052], [7.335, 9.275, 17.388], [9.054, 5.71, 22.367], [0.824, 9.176, 14.893], [7.347, 8.084, 19.094], [5.559, 0.448, 22.381], [2.06, 1.706, 20.801], [0.414, 4.12, 17.462], [9.056, 9.488, 20.975], [2.059, 0.448, 22.378], [2.088, 5.202, 17.084], [2.08, 1.369, 18.692], [3.96, 9.445, 17.39], [0.391, 5.548, 18.927], [7.992, 1.662, 14.497], [4.173, 3.732, 12.525], [3.754, 1.434, 11.609], [1.95, 3.771, 10.954], [5.665, 8.926, 9.848], [7.276, 5.593, 18.918], [0.192, 6.416, 15.125], [2.03, 2.777, 13.754], [6.019, 1.597, 15.46], [4.627, 6.076, 15.089], [5.687, 10.577, 17.134], [7.89, 1.331, 12.314], [8.531, 6.492, 15.248], [5.959, 5.363, 11.622]]}, "run_times": ["melt and quench of 2 cells with the learned potential PET-MAD, 64 runs (158 atoms): 2,185 to 5,118 s each on 4 vCPUs (AMD EPYC, Intel Xeon).", "r²SCAN relaxation, 128 runs (158 atoms): 114 to 1,376 s each on 16 vCPUs (AMD EPYC, Intel Xeon).", "HSE06 single point, 4 runs (158 atoms): 381 to 628 s each on 16 vCPUs (AMD EPYC)."]}